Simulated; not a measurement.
{"material": "CuZn(110) on BN(110) (zinc blende structure)", "family": "metal films on covalent crystals", "design": {"metal": "CuZn(110)", "substrate": "cBN(110)"}, "interface": "CuZn(110) on BN(110) (zinc blende structure)", "metal_structure": "caesium chloride", "model": "A clean film on a clean face, at 0 K. It is strained to a common cell with at least six of its atoms to a layer, and never to a smaller one or a multiple of that, even where the two lattices match, so it usually meets the face at many different sites. The work of adhesion is the work to part them, or twice the metal's surface energy if that is less. The contact angle follows from it by the Young–Dupré equation.", "method": "r²SCAN+rVV10 with PAW at 450 eV, in the DFT code. The learned potential PET-MAD searched for the face's reconstruction and the film's placing, and DFT relaxed the lowest that it found, with the ceramic's lower half held and the film's outer layers rigid. There is no dipole correction. Each material's crystal and surface energy, and an insulator's band edges, were calculated once beforehand, and aren't among this design's timed runs.", "check_against_measurements": {"summary": "This method failed its check. The work of adhesion was compared with published wetting, mostly read at second hand. Nearly all is of liquid drops, whose works were divided by 0.78, the median ratio of the liquids' measured tensions to the calculated surface energies. On 27 pairs, changes were 0.65 J/m² off, where 0.45 was allowed and predicting none gives 0.61, and the values were 0.7 J/m² too high on average, perhaps because the measured faces were oxidised. Changes of metal on one crystal were 0.44 off, against 0.70, and changes of crystal 0.92, against 0.36. The angle was not scored, and the height and the barrier are unchecked. Only six of the listed crystals were compared, and no film of Sb, Bi or a compound.", "properties": {}}, "warnings": ["The film is perfectly ordered, and none of its elements is let gather at a face. Its contact angle is only formal."], "work_of_adhesion_J_per_m2": 0.88, "work_to_part_J_per_m2": 0.88, "work_to_part_before_sides_relax_J_per_m2": 1.68, "work_to_part_by_PET_MAD_J_per_m2": 0.62, "given_back_as_sides_relax_J_per_m2": {"film": 0.1, "ceramic": 0.7}, "contact_angle_degrees": 117, "metal_surface_energy_J_per_m2": 1.61, "ceramic_surface_energy_mean_of_both_faces_J_per_m2": 3.31, "first_layer_above_highest_ceramic_atom_angstrom": 1.97, "first_layer_to_nearest_ceramic_atom": {"Cu–B": {"least_angstrom": 2.35, "mean_angstrom": 2.54, "film_atoms": 3, "film_atoms_near_the_least": 2, "near_means_within_angstrom": 0.35}, "Cu–N": {"least_angstrom": 2.05, "mean_angstrom": 2.36, "film_atoms": 3, "film_atoms_near_the_least": 2, "near_means_within_angstrom": 0.35}, "Zn–B": {"least_angstrom": 2.19, "mean_angstrom": 2.51, "film_atoms": 3, "film_atoms_near_the_least": 1, "near_means_within_angstrom": 0.35}, "Zn–N": {"least_angstrom": 2.06, "mean_angstrom": 2.36, "film_atoms": 3, "film_atoms_near_the_least": 2, "near_means_within_angstrom": 0.35}}, "in_the_top_angstrom_of_a_cell_of_the_bare_face": "1 N and 1 B", "area_angstrom2": 36.8, "film_principal_strains": [0.0133, 0.0133], "angle_as_laid_between_film_shortest_in_plane_bond_and_face_shortest_repeat_degrees": 0.0, "k_mesh": [5, 4, 1], "electron_barrier_with_HSE06_edges_eV": 2.69, "ceramic_HSE06_gap_on_its_mesh_eV": 5.8, "barrier_range_over_the_middle_atoms_eV": 0.28, "barrier_definition": "The bulk's HSE06 conduction edge, lined up on the electrostatic potential at the slab's middle atoms, less the slab's r²SCAN+rVV10 Fermi level. The range is the span of those atoms' line-ups. That span is between single sites of a thin, relaxed slab, and isn't the mean's error. In 173 test designs the innermost atoms alone moved the mean by at most about 0.25 eV.", "bulk_HSE06_and_r2SCAN_edges_seconds_on_16_CPUs": 7, "crystals": ["CuZn is indexed in Pm-3m, with a = 2.906 Å, as DFT relaxed it. It started from the Crystallography Open Database's entry 9008814, which PET-MAD relaxed first."], "structure_relaxed_by_PET_MAD": {"cell_angstrom": [[5.101, 0.0, 0.0], [0.0, 7.213, 0.0], [0.0, 0.0, 26.894]], "elements": ["B", "B", "B", "B", "N", "N", "N", "N", "B", "B", "B", "B", "N", "N", "N", "N", "B", "B", "B", "B", "N", "N", "N", "N", "B", "B", "B", "B", "N", "N", "N", "N", "B", "B", "B", "B", "N", "N", "N", "N", "B", "B", "B", "B", "N", "N", "N", "N", "B", "B", "B", "B", "N", "N", "N", "N", "Zn", "Zn", "Zn", "Cu", "Cu", "Cu", "Zn", "Zn", "Zn", "Cu", "Cu", "Cu", "Zn", "Zn", "Zn", "Cu", "Cu", "Cu", "Zn", "Zn", "Zn", "Cu", "Cu", "Cu"], "positions_angstrom": [[1.276, 1.615, 5.712], [1.276, 5.222, 5.712], [3.826, 1.615, 5.712], [3.826, 5.222, 5.712], [0.0, 0.953, 5.5], [0.0, 4.559, 5.5], [2.551, 0.953, 5.5], [2.551, 4.559, 5.5], [0.0, 7.201, 6.72], [0.0, 3.594, 6.72], [2.55, 7.201, 6.72], [2.55, 3.594, 6.72], [1.275, 2.718, 6.745], [1.275, 6.325, 6.745], [3.826, 2.718, 6.745], [3.826, 6.325, 6.745], [1.275, 1.793, 8.065], [1.275, 5.4, 8.065], [3.826, 1.793, 8.065], [3.826, 5.4, 8.065], [0.0, 0.895, 8.053], [0.0, 4.502, 8.053], [2.55, 0.895, 8.053], [2.55, 4.502, 8.053], [0.0, 0.0, 9.327], [0.0, 3.607, 9.327], [2.55, 0.0, 9.327], [2.55, 3.607, 9.327], [1.275, 2.705, 9.327], [1.275, 6.312, 9.327], [3.825, 2.705, 9.327], [3.825, 6.312, 9.327], [1.275, 1.794, 10.571], [1.275, 5.414, 10.592], [3.826, 1.795, 10.573], [3.824, 5.411, 10.584], [-0.0, 0.895, 10.616], [-0.0, 4.52, 10.609], [2.55, 0.895, 10.615], [2.549, 4.52, 10.611], [-0.0, 7.2, 11.912], [0.002, 3.616, 11.867], [2.546, 7.202, 11.907], [2.55, 3.616, 11.875], [1.274, 2.744, 11.882], [1.276, 6.329, 11.947], [3.825, 2.744, 11.881], [3.825, 6.329, 11.942], [1.265, 1.687, 12.914], [1.287, 5.283, 13.072], [3.821, 1.694, 12.924], [3.83, 5.255, 13.012], [-0.01, 1.005, 13.135], [0.008, 4.515, 13.143], [2.542, 1.006, 13.128], [2.563, 4.508, 13.162], [0.116, 3.747, 15.126], [2.428, 1.131, 15.26], [3.86, 6.116, 15.426], [2.654, 3.701, 15.134], [-0.096, 1.22, 15.208], [1.299, 6.064, 15.416], [2.259, 4.838, 17.336], [3.83, 2.493, 17.167], [0.416, 7.331, 17.354], [1.273, 2.51, 17.051], [2.949, 7.285, 17.392], [-0.276, 4.858, 17.341], [0.521, 3.717, 19.339], [2.221, 1.313, 19.339], [3.922, 6.121, 19.339], [3.071, 3.717, 19.339], [-0.329, 1.312, 19.339], [1.371, 6.121, 19.339], [2.221, 4.919, 21.394], [3.922, 2.515, 21.394], [0.521, 7.324, 21.394], [1.371, 2.515, 21.394], [3.072, 7.324, 21.394], [-0.329, 4.919, 21.394]]}, "structure_relaxed_by_DFT": {"cell_angstrom": [[5.101, 0.0, 0.0], [0.0, 7.213, 0.0], [0.0, 0.0, 26.894]], "elements": ["B", "B", "B", "B", "N", "N", "N", "N", "B", "B", "B", "B", "N", "N", "N", "N", "B", "B", "B", "B", "N", "N", "N", "N", "B", "B", "B", "B", "N", "N", "N", "N", "B", "B", "B", "B", "N", "N", "N", "N", "B", "B", "B", "B", "N", "N", "N", "N", "B", "B", "B", "B", "N", "N", "N", "N", "Zn", "Zn", "Zn", "Cu", "Cu", "Cu", "Zn", "Zn", "Zn", "Cu", "Cu", "Cu", "Zn", "Zn", "Zn", "Cu", "Cu", "Cu", "Zn", "Zn", "Zn", "Cu", "Cu", "Cu"], "positions_angstrom": [[1.276, 1.615, 5.712], [1.276, 5.222, 5.712], [3.826, 1.615, 5.712], [3.826, 5.222, 5.712], [0.0, 0.953, 5.5], [0.0, 4.559, 5.5], [2.551, 0.953, 5.5], [2.551, 4.559, 5.5], [0.0, 7.201, 6.72], [0.0, 3.594, 6.72], [2.55, 7.201, 6.72], [2.55, 3.594, 6.72], [1.275, 2.718, 6.745], [1.275, 6.325, 6.745], [3.826, 2.718, 6.745], [3.826, 6.325, 6.745], [1.275, 1.793, 8.065], [1.275, 5.4, 8.065], [3.826, 1.793, 8.065], [3.826, 5.4, 8.065], [0.0, 0.895, 8.053], [0.0, 4.502, 8.053], [2.55, 0.895, 8.053], [2.55, 4.502, 8.053], [0.0, 0.0, 9.327], [0.0, 3.607, 9.327], [2.55, 0.0, 9.327], [2.55, 3.607, 9.327], [1.275, 2.705, 9.327], [1.275, 6.312, 9.327], [3.825, 2.705, 9.327], [3.825, 6.312, 9.327], [1.274, 1.786, 10.581], [1.274, 5.407, 10.61], [3.825, 1.787, 10.585], [3.824, 5.413, 10.618], [-0.0, 0.887, 10.607], [-0.001, 4.516, 10.599], [2.55, 0.888, 10.605], [2.549, 4.516, 10.601], [-0.008, 7.176, 11.932], [0.0, 3.614, 11.877], [2.55, 7.18, 11.926], [2.552, 3.612, 11.883], [1.272, 2.73, 11.854], [1.276, 6.309, 11.941], [3.823, 2.733, 11.861], [3.823, 6.309, 11.93], [1.26, 1.702, 12.916], [1.287, 5.262, 13.116], [3.815, 1.712, 12.939], [3.83, 5.308, 13.186], [-0.014, 1.003, 13.113], [0.015, 4.479, 13.121], [2.534, 1.003, 13.109], [2.557, 4.47, 13.135], [0.149, 3.718, 15.031], [2.389, 1.085, 15.2], [3.881, 6.101, 15.225], [2.674, 3.65, 15.015], [-0.129, 1.21, 15.154], [1.318, 6.018, 15.337], [2.355, 4.853, 17.222], [3.869, 2.517, 17.053], [0.585, 7.345, 17.246], [1.311, 2.561, 16.982], [3.163, 7.275, 17.259], [-0.199, 4.897, 17.219], [0.55, 3.668, 19.21], [2.25, 1.263, 19.21], [3.95, 6.072, 19.21], [3.1, 3.668, 19.21], [-0.301, 1.263, 19.21], [1.4, 6.072, 19.21], [2.25, 4.87, 21.265], [3.95, 2.465, 21.265], [0.549, 7.274, 21.265], [1.4, 2.465, 21.265], [3.1, 7.274, 21.265], [-0.301, 4.87, 21.265]]}, "run_times": ["search of a film's placings with PET-MAD (80 atoms): 63 s on 16 vCPUs (AMD EPYC).", "r²SCAN+rVV10 relaxation of a slab, 5 runs (24 to 80 atoms): 25 to 211 s each on 16 vCPUs (AMD EPYC, Intel Xeon).", "r²SCAN+rVV10 levels of a slab (80 atoms): 30 s on 16 vCPUs (AMD EPYC)."]}